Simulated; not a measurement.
{"formula": "CsRb(O2)Cl", "space_group": "Cm", "property": "effective masses", "method": {"name": "r²SCAN+rVV10 without spin–orbit coupling or phonons, as the bare bands' conductivity masses, averaged over each edge's carriers at 300 K", "program": "The DFT code and BoltzTraP2 26.3.1"}, "notes": ["A carrier's mass is the harmonic mean over directions.", "The distance to the next band is the least at one k-point, among the states within 0.1 eV of the edge.", "A density-of-states mass is that of one band with both spins which would hold as many carriers.", "The moments are held in their order, which a real crystal may have lost at 300 K. Another order, even of nearly the same energy, can halve or double a heavy mass.", "Values are capped at 50 mₑ. A heavier mass is only rough, and the interpolation's noise can make it far too light.", "Coordinates of k are in the reciprocal axes of the conventional cell.", "The remaining notes are on the crystal's structure and ground state.", "Where the moments lie on non-metals, the gap in r²SCAN+rVV10 can be far narrower than a hybrid functional's.", "r²SCAN+rVV10 can choose the wrong magnetic order, or give one to a crystal that really has none."], "caution": "Some of these results are doubtful; see the notes after them.", "structure": {"cell": {"a": 7.681, "b": 4.903, "c": 7.883, "beta": 107.05}, "sites": [["Cs", "2a", 0, 0, 0], ["Rb", "2a", 0.4518, 0, 0.5278], ["Cl", "2a", 0.7307, 0, 0.2815], ["O", "4b", 0.2218, 0.1357, 0.7487]], "relaxed_in": "r²SCAN+rVV10", "starting_structure": "a calculated one from the Alexandria database"}, "values": {"electron_mass_mₑ": 8.5, "electron_masses_by_direction_mₑ": {"along b": 6.2, "at 7° from a": 6.2, "at 7° from the normal to the ab plane": 33}, "electron_density_of_states_mass_mₑ": 4.5, "effective_density_of_conduction_states_at_300_K_per_cm3": 2.4e+20, "conduction_bottom_at": "Γ", "distance_to_the_next_conduction_band_of_its_spin_eV": 2.69, "distance_to_the_conduction_bottom_of_the_other_spin_eV": 2.63, "hole_mass_mₑ": 5.3, "hole_masses_by_direction_mₑ": {"along b": 3.2, "along a": 3.8, "normal to the ab plane": "over 50"}, "hole_density_of_states_mass_mₑ": 4.4, "effective_density_of_valence_states_at_300_K_per_cm3": 2.3e+20, "valence_top_at": "zone-boundary point k = (1, 0, 0)", "distance_to_the_next_valence_band_of_its_spin_eV": 2.5, "distance_to_the_valence_top_of_the_other_spin_eV": 0.48}, "ground_state": {"method": "r²SCAN+rVV10", "program": "dft", "energy_above_hull_meV_per_atom": 28, "magnetic_order": "ferromagnetic", "kind_of_order_is_decided_in_this_method": false}, "notes_on_the_results": {"notes": ["Holes, whose edge lies at the zone-boundary point k = (1, 0, 0): 3.24 mₑ along b, 3.83 along a and 3700 normal to the ab plane, with a harmonic mean of 5.26. Their density-of-states mass, that of one band with both spins which would hold as many carriers as all their valleys do, is 4.37 mₑ. At the edge's own wavevector, the next band of its spin lies 2.62 eV lower. Among the states within 0.1 eV of the edge, that vertical distance falls to about 2.50 eV. The other spin's edge lies about 0.48 eV lower.", "The gap of these bands, 0.77 eV, is well under HSE06's, 2.50, so their edges may be other states than the real ones, or have other shapes.", "The remaining notes are on the crystal's structure and ground state.", "The magnetic order is undecided, since the lowest states are too close to rank with confidence.", "The gap depends on the order: in r²SCAN+rVV10 and on the same k-points, another state, with opposed spins and no net moment, has a gap that is 0.22 eV wider."], "on_the_method": {"known_error": "We have no test on magnets or on bands as narrow as its electrons' and holes', whose masses depend strongly on the functional, and whose real carriers often hop as small polarons."}}, "run_times": {"this_property": ["r²SCAN+rVV10 single point with band energies, 4 runs (5 atoms, 256 k-points, spin-polarised): from 9 s (bands at 115 k-points) to 23 s (bands at 320 k-points) on 16 vCPUs, summing to 54 s.", "BoltzTraP2, band interpolation and Boltzmann transport (5 atoms, 3 bands, 346 irreducible k-points): 4 s on 4 vCPUs (AMD EPYC).", "Together these used 15 vCPU-minutes."]}}